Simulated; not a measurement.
{"formula": "MgTi2O4", "space_group": "I4_1/a", "property": "a calculation that gave no result", "of": {"calculation": "a slab", "settings": {"faces": 3, "most_electrons": 3000, "hybrid_electrons": 1200, "states": true, "thickness": 12, "hybrid": true}, "face": "(1 1 0)", "cut": "1 of 2"}, "method": {"name": "a slab, for the crystal as relaxed in r²SCAN+U (U = 1.4 eV on Ti)", "program": "dft"}, "notes": ["The remaining notes are on the crystal's structure and ground state.", "r²SCAN+U can choose the wrong magnetic order, or give one to a crystal that really has none.", "A U can give moments to a compound with one d electron that really has none, as it does the metal SrVO₃, and VO₂, whose ions really pair.", "With a U, an order of the d orbitals can distort a crystal far more than it really does."], "structure": {"origin_choice": 2, "cell": {"a": 6.038, "c": 8.625}, "sites": [["Mg", "4a", 0, 0.25, 0.125], ["Ti", "8d", 0, 0, 0.5], ["O", "16f", 0.0116, 0.0211, 0.7442]], "relaxed_in": "r²SCAN+U (U = 1.4 eV on Ti)", "starting_structure": "a calculated one from the Materials Project"}, "ground_state": {"method": "r²SCAN+U", "program": "dft", "energy_above_hull_meV_per_atom": 0, "magnetic_order": "antiferromagnetic"}, "notes_on_the_results": {"notes": ["The slab of (1 1 0) gave no values. A run needed more time or memory than it was given.", "The remaining notes are on the crystal's structure and ground state.", "The crystal's relaxation began in space group Fd-3m with 14 atoms in the primitive cell, and didn't keep that symmetry."]}, "run_times": {"this_calculation": ["The learned potential PET-OMat, first guess at the structure, which DFT may not use (28 atoms): 9 s on 4 vCPUs (Intel Xeon).", "The learned potential PET-OMat, screening and relaxations of candidate slabs, 4 runs: from 88 s (at most 96 atoms, 1 face) to 8.2 min (at most 200 atoms, 8 faces) on 16 vCPUs, summing to 15 min.", "r²SCAN+U single point, with its SCF unconverged, 3 runs (140 atoms, spin-polarised, cell with vacuum): from 53 min (15 k-points) to 3.0 h (16 k-points) on 32 vCPUs, summing to 5.3 h.", "r²SCAN+U single point, out of memory, 3 runs (140 atoms, spin-polarised, cell with vacuum): from 16 s (15 k-points) to 12 min (54 k-points) on 32 vCPUs, summing to 13 min.", "r²SCAN+U relaxation in a fixed cell, 4 runs (spin-polarised): from 8.9 min (28 atoms, 128 k-points, 6 steps) to 1.7 h (84 atoms, 9 k-points, cell with vacuum, 14 steps) on 16 vCPUs (AMD EPYC), summing to 2.3 h.", "r²SCAN+U relaxation in a fixed cell, 4 runs (spin-polarised, cell with vacuum): from 1.7 h (140 atoms, 9 k-points, 8 steps) to 5.0 h (84 atoms, 12 k-points, 15 steps) on 32 vCPUs (AMD EPYC), summing to 12 h.", "r²SCAN+U single point, 10 runs (spin-polarised): from 38 s (28 atoms, 100 k-points) to 54 min (84 atoms, 16 k-points, cell with vacuum) on 16 vCPUs, summing to 2.0 h.", "r²SCAN+U single point, 4 runs (spin-polarised, cell with vacuum): from 41 min (140 atoms, 16 k-points) to 1.9 h (140 atoms, 15 k-points) on 32 vCPUs, summing to 5.1 h.", "r²SCAN+U single point with band energies, 2 runs (140 atoms, spin-polarised, cell with vacuum): 69 min (16 k-points, bands at 20 k-points) and 2.0 h (15 k-points, bands at 17 k-points) on 32 vCPUs.", "r²SCAN+U single point with band energies (28 atoms, 32 k-points, bands at 1 k-point, spin-polarised): 59 s on 4 vCPUs (AMD EPYC).", "r²SCAN+U single point with band energies (28 atoms, 64 k-points, bands at 1 k-point, spin-polarised): 24 s on 16 vCPUs (AMD EPYC).", "HSE06 single point with band energies (28 atoms, 32 k-points, bands at 3 k-points, spin-polarised): 13 min on 16 vCPUs (AMD EPYC).", "HSE06 single point, with its SCF unconverged, 4 runs (84 atoms, spin-polarised, cell with vacuum): from 11 min (6 k-points) to 23 min (4 k-points) on 32 vCPUs (AMD EPYC), summing to 68 min.", "r²SCAN+U relaxation in a fixed cell, with its SCF unconverged, 2 runs (spin-polarised, cell with vacuum): 13 min (56 atoms, 16 k-points) and 26 min (84 atoms, 12 k-points) on 16 vCPUs (AMD EPYC).", "Together these used 943 vCPU-hours."]}}